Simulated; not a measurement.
{"formula": "ZnFeO(PO4)", "space_group": "Cc", "property": "magnetic ground state among collinear orders", "method": {"name": "r²SCAN+U (U = 2.5 eV on Fe)", "program": "dft", "known_error": "On oxides and halides with a U in our tests, it told rightly whether a magnet has a net moment or is an antiferromagnet in 158 of 184, missed measured ordered moments by 0.3 μB on average, and gave an order to 10 of 11 that really have none. Its competing phases and elements may have used any of our builds. Put on one zero, their energies agreed within 0.13 meV per atom in nine of ten, but about one magnetic run in fifty ended in another state."}, "notes": ["The moments are spins alone, and a site's is that within a sphere whose radius is about 0.4 of its atom's shortest bond.", "A label such as O3 counts that element's sites, in the structure's order.", "In our tests on oxides, the gap in r²SCAN with a U missed measured ones by 0.5 eV on average, and was about as often too wide as too narrow."], "caution": "Some of these results are doubtful; see the notes after them.", "values": {"magnetic_order": "antiferromagnetic", "kind_of_order_is_decided_in_this_method": true, "net_moment_μB_per_formula_unit": 0.0, "site_moments_μB": {"Fe": [3.92, -3.92], "O3": [0.04, -0.04], "O4": [0.04, -0.04], "O2": [0.06, -0.06], "O5": [0.04, -0.04]}, "list_of_orders": [{"order": "the ground state's order (spins opposed in all of the Fe–Fe pairs at 3.56 Å, none at 5.42 Å and all at 5.45 Å)", "energy_meV_per_magnetic_atom": -108}, {"order": "spins opposed in all of the Fe–Fe pairs at 3.56 Å, all at 5.42 Å and none at 5.45 Å", "energy_meV_per_magnetic_atom": -106}, {"order": "spins opposed in all of the Fe–Fe pairs at 3.56 Å, half at 5.42 Å and half at 5.45 Å", "energy_meV_per_magnetic_atom": -100}, {"order": "spins opposed in half of the Fe–Fe pairs at 3.56 Å, half at 5.42 Å and all at 5.45 Å", "energy_meV_per_magnetic_atom": -57}, {"order": "parallel spins", "energy_meV_per_magnetic_atom": 0}]}, "structure": {"cell": {"a": 7.364, "b": 8.032, "c": 7.07, "beta": 117.69}, "sites": [["Zn", "4a", 0, 0.188, 0], ["Fe", "4a", 0.002, 0.495, 0.2713], ["P", "4a", 0.0026, 0.1402, 0.5211], ["O", "4a", 0.0026, 0.4178, 0.02], ["O", "4a", 0.0229, 0.2494, 0.355], ["O", "4a", 0.1828, 0.0135, 0.6232], ["O", "4a", 0.3208, 0.4847, 0.9152], ["O", "4a", 0.4831, 0.2532, 0.1913]], "relaxed_in": "r²SCAN+U (U = 2.5 eV on Fe)", "starting_structure": "a calculated one from the Materials Project"}, "ground_state": {"method": "r²SCAN+U", "program": "dft", "energy_above_hull_meV_per_atom": 38}, "notes_on_the_results": {"notes": ["By their coarse meshes of k-points, the list's energies can be several meV off.", "The crystal's relaxation began in space group P1 with 16 atoms in the primitive cell, and ended within 0.03 Å of the higher symmetry of space group Cc.", "Spins are opposed in all of the Fe–Fe pairs at 3.54 Å. The spins form alternating (1 0 −1) layers, 3.1 Å apart.", "This is the lowest state found from 11 collinear starts. The list's distances and energies, per Fe, are from rougher runs with fewer k-points, on the structure relaxed from parallel spins. With the two compared states relaxed and with the full k-points, this state lies 112 meV per Fe below parallel spins. The list leaves out further states, from −56 up."]}}